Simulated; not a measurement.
{"material": "amorphous Ni₆₅Ti₃₅", "nominal_atomic_percent": {"Ni": 65.0, "Ti": 35.0}, "how_its_cells_were_made": "The learned potential PET-MAD-S 1.6 cooled 6 melts of about 100 atoms (starting temperature 1600 to 1800 K) at 13 to 41 K/ps, with its pressure corrected to DFT's, to 45% of their starting temperature, and then to 300 K in a few ps. VASP, in r²SCAN at one k-point, without spin, then relaxed each glass's atoms and volume at 0 K. So fast a quench leaves more disorder than a real glass has, and the composition may really crystallise or unmix.", "cells": 5, "density": {"method": "The volume that VASP's r²SCAN gave after the learned potential's quench.", "known_error": "Against 31 measured amorphous metals it was 3% high on average, and its root-mean-square error in a change was 9%.", "g_per_cm3": 7.32}, "resistivity": {"method": "Calculated by the Kubo–Greenwood formula, in r²SCAN without spin, by our plane-wave PAW DFT code, at 500 eV on a shifted 3×3×3 mesh. The formula's delta function is broadened to a half-width of 0.1 eV at 1/e of its height. The cells' conductivities are averaged over the axes and then over the cells. The structure is VASP's relaxed one, with no thermal motion, so the temperature enters only by the Fermi function. Spin–orbit coupling, localisation beyond the cell, and a real sample's impurities, voids and surfaces are left out.", "known_error": "It narrowly missed our bar on 93 measured amorphous metals with under 40% of Mn, Fe and Co. It was about 10% low on average, and the root-mean-square error of the logarithm was 26% (32% among films), against 53% for one constant. By a split made afterwards, the 71 that are based on transition metals give 21% against 28%, with 83% of clearly different pairs in the right order, where our bar is 85%. All ten that measure over 300 µΩ cm came out at 0.4 to 0.7 of that. Only one of the 93 held nitrogen, and none was a boride or phosphide of an early transition metal.", "numerical_tests": "In tests on other cells, a 4×4×4 mesh moved seven resistivities by −2 to +7%. In PBEsol, 200 atoms moved three glasses' by about 1%, and raised a better conductor's by 19%. Our own sum on VASP's matrix elements agreed within 3% in three cells, in r²SCAN and PBEsol.", "cautions": ["Some of these results are doubtful; see the notes after them."], "at_300_k_microohm_cm": 188.0, "its_standard_error_over_the_cells": 6.0, "by_cell_microohm_cm": {"1": 208.0, "2": 189.0, "3": 179.0, "4": 176.0, "5": 192.0}, "at_other_broadenings_microohm_cm": {"0.05 eV": 190.0, "0.2 eV": 185.0, "0.4 eV": 179.0}, "notes_on_the_results": {"cautions": ["In cells 4 and 5, Bragg reflections are stronger than in most of our glasses, and such partial order can lower the resistivity.", "In cell 2, the program found no broadening at which the conductivity is level at 300 K.", "Among the checked alloys that were calculated at 100 to 200 µΩ cm, one constant did as well as this method (22%), so a small difference from another such alloy may not be real."]}}, "thermal_conductivity": {"method": "The electrons' part is from the same Kubo–Greenwood sums, in r²SCAN without spin, by our plane-wave PAW DFT code. The vibrations' part is by the harmonic theory of Allen and Feldman, in r²SCAN without spin, by our plane-wave PAW DFT code. That relaxed the atoms of cells 1 and 2 again, and found the force constants by perturbation theory, at 500 eV and Γ with the levels smeared by 0.2 eV. They were interpolated to 4×4×4 wavevectors, and the theory's delta function was given a standard deviation of 0.63 meV. The structure is frozen at every temperature. Anharmonicity and the long free paths of sound waves are left out.", "known_error": "It failed our check on 17 totals from laboratories, with a root-mean-square error of the logarithm of 44%, against 42% for a guess from one resistivity for all. Without one paper's three Fe–Sn films, whose values are indirect, those are 27 and 39%. By a split made afterwards, the seven non-magnetic ones, all bulk glasses of Zr or Pd, give 9 and 15%, but are too few to judge by. The electrons' part has the resistivity's error. In five non-magnetic glasses the vibrations' part was 0.4 to 0.8 of what the measured total leaves after the Wiedemann–Franz law. Only room temperature was compared.", "total_at_300_k_w_per_m_k": 4.81, "electrons_part_at_300_k_w_per_m_k": 3.91, "their_lorenz_number_v2_per_k2": 2.46e-08, "vibrations_part_at_300_k_w_per_m_k": 0.9, "total_by_temperature_w_per_m_k": {"100 K": 1.93, "150 K": 2.72, "200 K": 3.44, "250 K": 4.13, "300 K": 4.81, "400 K": 6.15, "500 K": 7.47, "600 K": 8.79}}, "thermopower": {"method": "The same Kubo–Greenwood sums, in r²SCAN without spin, by our plane-wave PAW DFT code.", "known_error": "It isn't converged in the mesh or the broadening, and halving or doubling that flipped its sign in about a third of 270 alloys. In three papers' nine glasses, eight of them based on Ca or Ga, its sign was right, and its root-mean-square error was 4 µV/K, against 6 for guessing zero. It didn't follow their changes with composition.", "at_300_k_microvolt_per_k": 4.1, "its_standard_error_over_the_cells": 3.0, "at_other_broadenings_microvolt_per_k": {"0.05 eV": 6.5, "0.2 eV": 2.2}}, "density_of_states": {"method": "Our sums over the same levels, in r²SCAN without spin, by our plane-wave PAW DFT code, each broadened by exp(−x²/s²) with s = 0.15 eV, and counting both spins.", "known_error": "It wasn't checked against measurements. A measured Sommerfeld coefficient is larger than the bare one, by the electrons' coupling to vibrations and spins.", "at_the_fermi_level_per_ev_and_atom": 0.76, "bare_sommerfeld_coefficient_mj_per_k2_and_mole_of_atoms": 1.8, "by_depth_below_the_fermi_level_per_ev_and_atom": {"0.5 eV": 0.85, "1 eV": 1.54, "1.5 eV": 2.11, "2 eV": 2.1, "2.5 eV": 2.14, "3 eV": 2.12, "3.5 eV": 1.55, "4 eV": 1.24, "4.5 eV": 0.67, "5 eV": 0.3, "5.5 eV": 0.2, "6 eV": 0.13, "6.5 eV": 0.16, "7 eV": 0.08, "7.5 eV": 0.09, "8 eV": 0.05}}, "thermodynamics": {"method": "Our harmonic sums over the modes of cells 1 and 2, in r²SCAN without spin, by our plane-wave PAW DFT code, at constant volume and with no part for electrons or spins.", "known_error": "They weren't checked against measurements. They leave out anharmonicity, expansion, the glass transition and the configurational entropy.", "heat_capacity_j_per_g_k": {"100 K": 0.255, "150 K": 0.341, "200 K": 0.384, "250 K": 0.407, "300 K": 0.42, "400 K": 0.435, "500 K": 0.442, "600 K": 0.445}, "vibrational_entropy_at_300_k_j_per_k_and_mole_of_atoms": 30.4, "zero_point_energy_mev_per_atom": 35.5}, "notes_on_the_results": {"remarks": ["2 of the 6 melts showed Bragg peaks at first, and ended amorphous only when cooled again, faster.", "One melt gave no relaxation. The relaxation stalled."]}, "run_times": ["r²SCAN ground state and Kubo–Greenwood sums in our DFT code, 5 runs (100 atoms): 257 to 303 s each on 16 vCPUs (AMD EPYC).", "r²SCAN relaxation, perturbation theory and Allen–Feldman sums in our DFT code, 2 runs (100 atoms): 742 to 857 s each on 16 vCPUs (AMD EPYC)."]}